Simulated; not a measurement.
{"formula": "Co3Ir5", "space_group": "C2/c", "property": "electric field gradients and quadrupole couplings", "method": {"name": "r²SCAN", "program": "dft", "known_error": "These runs use the DFT code's usual PAW data, as the ground state did."}, "notes": ["The gradients are for atoms at rest. Vzz is the tensor's principal value of largest size. A coupling is the size of eQVzz/h, for the isotope's tabulated quadrupole moment Q (Stone, IAEA, INDC(NDS)-0833, 2021). A site's number counts its element's sites in the structure's order.", "Spin–orbit coupling is left out, which can move the gradients at and beside Ir. In our tests it moved some heavy elements' by next to nothing, and Bi's in Bi₂Se₃ by over half.", "The gradients are those of the magnetic state, whose order, uneven filling of the orbitals or slight distortion can give a site a gradient or an asymmetry that the structure's symmetry forbids. Where it makes a site's atoms differ, the largest is given. An NQR line leaves out the hyperfine field of that order, which would split it.", "The remaining notes are on the crystal's structure and ground state.", "r²SCAN puts the magnetic metals Cr, Fe and Co too low in energy beside many of their compounds, so one that has been made can seem unstable, most of all where that element is among its competing phases.", "r²SCAN can give a metal moments that are too large, or that the real one lacks, and can choose the wrong order."], "caution": "Some of these results are doubtful; see the notes after them.", "structure": {"cell": {"a": 10.066, "b": 9.259, "c": 5.029, "beta": 116.16}, "sites": [["Co", "4e", 0, 0.0432, 0.25], ["Co", "8f", 0.1248, 0.289, 0.4964], ["Ir", "4e", 0, 0.5405, 0.25], ["Ir", "8f", 0.1223, 0.207, 0.0025], ["Ir", "8f", 0.2457, 0.0416, 0.7451]], "relaxed_in": "r²SCAN", "starting_structure": "a calculated one from the Alexandria database"}, "values": {"sites": {"Co1": {"Vzz_1e21_V_per_m2": -0.61, "asymmetry": 0.48, "isotope": "59Co", "quadrupole_coupling_size_MHz": 6.15, "highest_NQR_line_MHz": 1.29}, "Co2": {"Vzz_1e21_V_per_m2": 0.8, "asymmetry": 0.63, "isotope": "59Co", "quadrupole_coupling_size_MHz": 8.08, "highest_NQR_line_MHz": 1.66}, "Ir1": {"Vzz_1e21_V_per_m2": 3.65, "asymmetry": 0.26, "Vzz_axis": "towards a neighbouring Ir", "isotope": "191Ir", "quadrupole_coupling_size_MHz": 72.0, "highest_NQR_line_MHz": 36.4}, "Ir2": {"Vzz_1e21_V_per_m2": 3.25, "asymmetry": 0.3, "Vzz_axis": "at 60° to its shortest bond (to Co)", "isotope": "191Ir", "quadrupole_coupling_size_MHz": 64.1, "highest_NQR_line_MHz": 32.5}, "Ir3": {"Vzz_1e21_V_per_m2": 5.23, "asymmetry": 0.73, "Vzz_axis": "at 76° to its shortest bond (to Co)", "isotope": "191Ir", "quadrupole_coupling_size_MHz": 103, "highest_NQR_line_MHz": 56.0}}}, "ground_state": {"method": "r²SCAN", "program": "dft", "energy_above_hull_meV_per_atom": 42, "magnetic_order": "ferromagnetic"}, "notes_on_the_results": {"notes": ["By Löwdin's projections in the DFT code, Ir1's d orbitals hold 7.92 electrons, and dxy + dx²−y² − (dxz + dyz)/2 − dz² is +0.11, with z along the axis of Vzz; Ir2's d orbitals hold 7.97 electrons, and dxy + dx²−y² − (dxz + dyz)/2 − dz² is +0.02, with z along the axis of Vzz; Ir3's d orbitals hold 7.92 electrons, and dxy + dx²−y² − (dxz + dyz)/2 − dz² is −0.06, with z along the axis of Vzz. These counts move charge from anions to cations, so they compare only between sites with like neighbours, and to about 0.03 electron. A positive imbalance makes Vzz more positive, but uneven p orbitals, which aren't counted, often outweigh it.", "The gradient at Ir1, Ir2 and Ir3 is less sure than the known error says.", "At Co1 and Co2, a coarser mesh of k-points may change the gradient by up to a quarter, or by 0.04 × 10²¹ V/m² where it is small."]}, "run_times": {"this_property": ["r²SCAN single point with electric field gradients (16 atoms, 936 k-points, spin-polarised): 2.3 min on 16 vCPUs (Intel Xeon).", "r²SCAN single point with electric field gradients on a coarser k-mesh as a check (16 atoms, 486 k-points, spin-polarised): 95 s on 16 vCPUs (Intel Xeon).", "r²SCAN single point (16 atoms, 480 k-points, spin-polarised): 2.2 min on 16 vCPUs (AMD EPYC).", "Together these used 97 vCPU-minutes."]}}